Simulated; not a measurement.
{"material": "amorphous As₄₁Se₅₉", "family": "selector and phase-change alloys", "design": {"base": "As", "second": "Se", "second_percent": 59, "third": null, "third_percent": 0, "fourth": null, "fourth_percent": 0}, "nominal_atomic_percent": {"As": 41.0, "Se": 59.0}, "method": "One cell of this glass, which learned potentials quenched from the melt and DFT then relaxed. One cell's values scatter about the glass's. The melts were cooled under a load, which was chosen to bring six trial glasses near their measured densities. So fast a quench leaves more disorder than a real glass has, and the composition may really crystallise or unmix. VASP then calculated the cells in r²SCAN+rVV10 at one k-point, without spin. A cell counts as relaxed if no force is over 0.15 eV/Å. A learned potential proposes how the ions follow a strain or a field, and directions in which it slides are pinned. That can leave one cell's modulus a fifth too high. The moduli are Voigt's averages, an upper bound. Neighbours are counted within 0.4 Å of the sum of their covalent radii but not across four-membered rings, and their means are over the atoms. The mean bond length averages each kind of bond's median. The formation energy is from the elements' crystals and molecules, whose runs had their own cutoff and k-meshes, with no correction. The electrons' responses are plain r²SCAN's. The spectrum is of independent electrons on a finer mesh, with the empty bands raised by HSE06's shift. Tauc's line is fitted where α is 100,000 to 400,000 per cm. The index is at 1550 nm, from that spectrum alone. The index leaves out the defects' absorption, below the Tauc gap or under 0.25 eV in r²SCAN. A nearly gapless cell's index can be a fifth from the others'.", "check_against_measurements": {"summary": "Against measurements on chalcogenide films and glasses, this method's mean error, and its root-mean-square error in a change, were: density 3% low and 4% (32 cases, and 1 with no value); Young's modulus 14% low and 20% (32 cases); index 7% high and 11% (18 cases); dielectric constant κ 4% high and 24% (8 cases, and 2 with no value); Tauc gap 22% low and 29% (27 cases). Over amorphous materials of all sorts, they were 1% high and 2% for 50 bond lengths, and 1% high and 13% for 53 coordination numbers. Between like materials the Tauc gap did no better than predicting no change. There were too few cases to judge dielectric constant κ. No formation energy or thermal conductivity was compared.", "properties": {"density": {"bar": "met", "least_change_taken_as_resolved": "10%"}, "Young's modulus": {"bar": "missed, with an error in a change of 20%, against a bar of 13% and 44% for predicting no change", "least_change_taken_as_resolved": "22%"}, "refractive index": {"bar": "missed, with an error in a change of 11%, against a bar of 3.5% and 22% for predicting no change", "least_change_taken_as_resolved": "13%"}, "mean bond length": {"bar": "missed, with an error in a change of 2.7% among films, against a bar of 2% and 22% for predicting no change", "least_change_taken_as_resolved": "4%"}, "mean coordination number": {"bar": "missed, with an error in a change of 13% (15% among films), against a bar of 10% and 69% for predicting no change", "least_change_taken_as_resolved": "17%"}}, "failed": {"Tauc gap, between like materials": "an error in a change of 29%, against a bar of 9% and 24% for predicting no change"}}, "atoms_in_the_cell": {"As": 40, "Se": 58}, "density_g_per_cm3": 4.452, "mean_coordination": 2.429, "mean_bond_length_angstrom": 2.429, "formation_energy_ev_per_atom": -0.045, "static_dielectric_constant": 11.589, "refractive_index": 2.863, "tauc_gap_ev": 1.584, "electronic_dielectric_constant": 7.857, "hse06_gap_between_levels_at_gamma_ev": 1.717, "failures": ["It gave no elastic constants. They came out unstable, which this method's noise can cause."], "structure_from_the_learned_potential": {"cubic_cell_side_angstrom": 14.106, "positions_angstrom": {"As": [[4.225, 13.948, 0.013], [0.693, 8.145, 13.343], [11.559, 6.649, 5.139], [4.718, 4.192, 5.918], [0.385, 0.984, 8.142], [5.588, 7.606, 10.452], [1.921, 1.179, 6.225], [9.132, 4.566, 0.017], [7.821, 13.791, 13.31], [10.967, 1.609, 7.259], [10.978, 8.803, 13.652], [0.471, 8.385, 6.657], [0.086, 13.161, 11.013], [12.884, 0.516, 3.256], [11.7, 2.295, 0.206], [7.808, 4.382, 8.185], [13.171, 10.083, 11.604], [12.877, 3.75, 9.447], [6.057, 13.26, 3.594], [9.566, 7.789, 1.312], [7.624, 11.124, 8.676], [11.026, 3.757, 3.395], [0.827, 3.538, 3.463], [4.792, 10.696, 11.109], [13.687, 11.426, 5.359], [9.72, 11.6, 1.271], [8.673, 1.383, 10.266], [11.958, 7.055, 10.567], [8.183, 12.474, 6.543], [4.181, 1.793, 11.336], [9.745, 8.283, 7.909], [0.684, 2.682, 12.234], [3.44, 7.916, 4.804], [6.12, 2.512, 2.958], [3.135, 10.414, 0.385], [4.539, 7.44, 1.283], [2.193, 10.179, 7.343], [10.206, 10.048, 4.773], [6.273, 4.17, 11.39], [2.312, 6.531, 2.134]], "Se": [[13.811, 8.459, 9.94], [6.06, 13.489, 5.999], [11.509, 1.458, 12.049], [1.022, 3.369, 5.892], [3.443, 8.74, 10.614], [11.806, 10.435, 1.103], [13.737, 3.563, 0.117], [12.209, 5.88, 2.952], [12.813, 0.17, 6.602], [1.201, 11.174, 11.812], [6.675, 9.338, 11.764], [3.905, 1.702, 7.57], [2.944, 2.741, 9.464], [1.953, 11.761, 5.554], [5.503, 6.574, 4.982], [6.177, 6.447, 2.679], [4.353, 0.897, 3.41], [12.179, 0.068, 0.933], [7.438, 8.879, 7.812], [8.104, 5.376, 10.385], [1.068, 1.235, 2.843], [7.726, 0.733, 2.755], [3.284, 13.703, 11.86], [2.674, 12.599, 1.263], [10.465, 4.501, 5.588], [8.818, 4.237, 2.401], [7.928, 10.867, 4.771], [9.772, 1.3, 5.301], [1.855, 6.125, 13.887], [13.531, 12.297, 3.123], [6.038, 12.338, 14.096], [1.07, 9.473, 1.218], [3.035, 4.253, 2.677], [4.273, 9.304, 6.571], [5.276, 11.525, 8.832], [8.172, 9.727, 1.514], [12.188, 11.899, 10.392], [10.12, 8.616, 10.286], [5.533, 5.219, 7.948], [0.507, 4.685, 10.846], [12.695, 7.149, 13.97], [10.8, 10.321, 7.129], [11.903, 5.737, 8.51], [1.33, 13.055, 8.962], [8.026, 6.706, 13.888], [1.917, 6.573, 6.093], [4.909, 6.002, 12.113], [2.952, 3.077, 12.978], [9.457, 12.057, 13.017], [7.119, 13.779, 11.003], [4.553, 9.67, 2.195], [7.085, 2.118, 8.607], [11.02, 3.506, 10.984], [6.744, 3.153, 5.244], [13.878, 9.151, 4.472], [9.442, 7.763, 4.729], [7.225, 3.232, 13.441], [10.094, 14.078, 8.914]]}}, "structure_relaxed_by_dft": {"cubic_cell_side_angstrom": 14.138, "positions_angstrom": {"As": [[4.419, 13.992, 13.914], [0.787, 8.203, 13.343], [11.654, 6.433, 4.476], [4.608, 4.319, 5.955], [0.15, 0.91, 8.16], [5.645, 7.539, 10.684], [1.645, 1.289, 6.242], [9.15, 4.475, 0.362], [7.952, 13.816, 13.304], [10.913, 1.717, 7.267], [11.177, 8.868, 13.643], [0.524, 8.403, 6.632], [0.335, 13.289, 11.043], [13.016, 0.487, 3.008], [11.776, 2.208, 0.093], [7.686, 4.498, 8.17], [13.327, 10.213, 11.66], [13.134, 3.946, 9.471], [5.782, 13.106, 3.904], [9.753, 7.885, 1.314], [7.669, 10.9, 8.822], [10.585, 3.16, 3.632], [0.712, 3.802, 3.509], [4.744, 10.633, 11.28], [13.99, 11.573, 5.244], [9.8, 11.677, 1.252], [8.657, 1.549, 10.246], [12.08, 7.214, 10.554], [8.158, 12.239, 6.648], [4.122, 1.9, 11.229], [9.821, 8.226, 7.901], [0.663, 2.863, 12.195], [3.543, 8.024, 4.878], [5.806, 2.299, 3.125], [3.303, 10.537, 0.393], [4.531, 7.635, 1.328], [2.303, 10.206, 7.419], [10.1, 9.974, 4.703], [6.409, 4.12, 11.488], [2.297, 6.698, 2.197]], "Se": [[13.805, 8.726, 9.805], [6.027, 13.358, 6.266], [11.545, 1.482, 11.922], [0.717, 3.475, 5.947], [3.473, 8.628, 10.719], [11.885, 10.511, 1.115], [13.658, 3.704, 14.132], [11.657, 5.352, 2.371], [12.619, 0.131, 6.584], [1.376, 11.253, 11.803], [6.618, 9.342, 12.035], [3.72, 1.787, 7.488], [2.764, 2.792, 9.423], [2.234, 11.745, 5.575], [5.557, 6.616, 4.922], [6.227, 6.53, 2.579], [4.094, 0.718, 3.857], [12.569, 14.137, 0.657], [7.482, 8.682, 7.86], [8.143, 5.392, 10.378], [1.046, 1.554, 2.757], [7.399, 0.532, 2.887], [3.457, 13.727, 11.668], [2.828, 12.782, 1.104], [10.647, 4.518, 5.589], [8.44, 3.865, 2.626], [7.773, 10.677, 4.866], [9.556, 1.33, 5.343], [1.891, 6.151, 13.995], [13.986, 12.404, 2.98], [6.14, 12.302, 13.905], [1.239, 9.533, 1.177], [2.98, 4.416, 2.795], [4.364, 9.202, 6.789], [5.364, 11.452, 9.012], [8.28, 9.806, 1.487], [12.328, 12.154, 10.698], [10.144, 8.633, 10.256], [5.385, 5.297, 8.018], [0.611, 4.976, 10.949], [12.887, 7.291, 0.103], [10.756, 10.309, 7.041], [12.052, 5.871, 8.527], [1.28, 13.054, 8.832], [8.132, 6.648, 14.13], [1.938, 6.591, 6.012], [5.045, 5.901, 12.338], [2.908, 3.017, 13.025], [9.578, 12.083, 13.019], [7.249, 13.88, 11.003], [4.633, 9.846, 2.304], [7.03, 2.197, 8.585], [11.169, 3.557, 10.869], [6.573, 3.126, 5.346], [13.984, 9.268, 4.482], [9.501, 7.633, 4.707], [7.34, 3.153, 13.505], [10.033, 0.094, 8.877]]}}, "run_times": ["melt and quench on a learned NEP in LAMMPS, and an anneal on PET-MAD-S 1.6, 6 runs (98 to 102 atoms): 763 to 797 s each on 4 vCPUs (Intel Xeon).", "r²SCAN+rVV10 relaxation in VASP, 6 runs (98 to 102 atoms): 481 to 1,914 s each on 16 vCPUs (AMD EPYC, Intel Xeon).", "r²SCAN response to a field in VASP, 4 runs (98 to 102 atoms): 1,562 to 3,164 s each on 16 vCPUs (AMD EPYC, Intel Xeon).", "r²SCAN+rVV10 force constants in VASP, 4 runs (98 to 102 atoms): 420 to 850 s each on 16 vCPUs (AMD EPYC, Intel Xeon).", "r²SCAN+rVV10 elastic constants in VASP, with no result: 609 s on 16 vCPUs (Intel Xeon).", "HSE06 levels in VASP, 4 runs (98 to 102 atoms): 153 to 207 s each on 16 vCPUs (AMD EPYC, Intel Xeon).", "r²SCAN optical spectrum in VASP, 4 runs (98 to 102 atoms): 365 to 640 s each on 16 vCPUs (AMD EPYC, Intel Xeon).", "r²SCAN+rVV10 elastic constants in VASP, 5 runs (98 to 102 atoms): 801 to 1,197 s each on 16 vCPUs (AMD EPYC, Intel Xeon)."]}